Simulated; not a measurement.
{"formula": "Ni2VAl", "space_group": "Fm-3m", "property": "orbital make-up of the electronic states", "method": {"name": "r²SCAN, with Löwdin's projections of the states", "program": "our DFT code", "known_error": "In our tests on 61 crystals, our DFT code and VASP agreed within 0.05 eV on a centre and 1 point on a share nine times in ten, but another choice of orbitals often changes a share by 10 to 60% of itself, and typically moves a centre by 0.1 eV, or by 0.3 for an early metal's d and 0.7 for a metal's p."}, "notes": ["Our DFT code projects the states on free atoms' orbitals, made orthogonal by Löwdin's method, and our own script averages over energy, so counts and shares are approximate.", "A shell's centre is the mean energy of the middle 80% of its filled states, over all its element's atoms, and its marks are the means around their 10% and 90% points. Its count includes its share of the bonds, so a formally empty shell has one too.", "Energies are from the Fermi level, and states are counted down to −12 eV, or −17 for V 3d and Al 3p. A shell may have gaps between its marks, so its centre is a mean and needn't be a level. Weight in a distant band can pull a mark far out, and the centre too.", "Densities of states are of both spins, and are converged to about 5%, except beside narrow peaks and in dips. Those at the Fermi level are averaged over about 0.1 eV, so beside a steep edge they take in its tail.", "The rest of the states lies in shells that aren't named, such as most elements' outer s, or in no orbital, as between the atoms. Most metals' empty p shells aren't projected on, so their neighbours' counts and shares take in part of that weight."], "structure": {"cell": {"a": 5.748}, "sites": [["Ni", "8c", 0.25, 0.25, 0.25], ["V", "4a", 0, 0, 0], ["Al", "4b", 0.5, 0.5, 0.5]], "relaxed_in": "r²SCAN", "starting_structure": "a calculated one from the Materials Project"}, "values": {"filled_shells": {"Ni 3d": {"electrons_per_atom": 8.9, "centre_eV": -2.44, "lower_mark_eV": -3.9, "upper_mark_eV": -0.8}, "V 3d": {"electrons_per_atom": 3.9, "centre_eV": -2.42, "lower_mark_eV": -4.8, "upper_mark_eV": -0.2}, "Al 3p": {"electrons_per_atom": 2.7, "centre_eV": -3.85, "lower_mark_eV": -6.5, "upper_mark_eV": -1.1}}, "states_at_the_fermi_level_per_eV_per_atom": 0.76, "mean_states_per_eV_per_atom_in_ranges_from_the_fermi_level": {"−1.5 to 0 eV": 0.69, "−0.3 to 0 eV": 1.14, "0 to 0.3 eV": 0.59, "0 to 1.5 eV": 1.0}, "shares_at_the_fermi_level_percent": {"V 3d": 46, "Ni 3d": 42, "Al 3p": 7, "the rest": 4}, "states_at_the_fermi_level_per_eV_per_atom_of_its_element": {"Ni 3d": 0.65, "V 3d": 1.41, "Al 3p": 0.21}}, "ground_state": {"method": "r²SCAN", "program": "our DFT code", "energy_above_hull_meV_per_atom": 40, "magnetic_order": "none"}, "notes_on_the_results": {"notes": ["Within 1.5 eV of the Fermi level the density of states, per eV and atom and averaged over about 0.1 eV, is highest (2.13) at +0.70 eV. It stays above half of that from +0.43 to +1.03 eV. Within 1.5 eV of the Fermi level it is lowest (0.050) at −1.20 eV."]}, "run_times": {"this_property": ["Our DFT code, r²SCAN single point with density of states (4 atoms, 11×11×11 k-mesh, 20×20×20 k-mesh for the density of states): 6 s on 4 vCPUs (AMD EPYC)."]}}